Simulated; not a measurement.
{"formula": "Rb2Cu3ZnF12", "space_group": "R-3m", "property": "plasma frequency and Fermi velocity", "method": {"name": "r²SCAN", "program": "The DFT code and BoltzTraP2 26.3.1", "known_error": "In our tests on 28 metals, its plasma frequencies missed the measured ones by 13% in the median and were mostly too high, most of all in the magnets Fe and FeSn, at 1.7 and 2.6 times the measured."}, "notes": ["BoltzTraP2 interpolated the bands from 1630 irreducible k-points. The sums over the Fermi surface are at 300 K, without spin–orbit coupling, averaged over magnetic domains. The plasma frequency is Drude's, unscreened. All electrons are taken to have one mean free path λ, which isn't calculated. Correlations that make electrons heavier are left out.", "These are the figures of the magnetic order that is given, and can change much with that order.", "The remaining notes are on the crystal's structure and ground state.", "Without a U, r²SCAN can turn an insulating oxide or halide with moments into a metal.", "r²SCAN can give a metal moments that are too large, or that the real one lacks, and can choose the wrong order."], "caution": "Some of these results are doubtful; see the notes after them.", "structure": {"cell": {"a": 7.217, "c": 17.346}, "sites": [["Rb", "6c", 0, 0, 0.3752], ["Cu", "9d", 0.5, 0, 0.5], ["Zn", "3a", 0, 0, 0], ["F", "18h", 0.1298, 0.8702, 0.1863], ["F", "18h", 0.1369, 0.8631, 0.9395]], "relaxed_in": "r²SCAN", "starting_structure": "a calculated one from the Alexandria database"}, "values": {"plasma_frequency_eV": 1.19, "rms_fermi_velocity_1e5_m_per_s": 1.64, "resistivity_times_mean_free_path_1e-16_ohm_m2": 73.7, "lowest_plasma_frequency_eV": 0.1, "highest_plasma_frequency_eV": 1.46, "resistivity_times_mean_free_path_along_best_axis_1e-16_ohm_m2": 49.4, "resistivity_times_mean_free_path_along_worst_axis_1e-16_ohm_m2": null, "spin_polarisation_of_current_percent": -61}, "ground_state": {"method": "r²SCAN", "program": "dft", "energy_above_hull_meV_per_atom": 0, "magnetic_order": "ferrimagnetic", "kind_of_order_is_decided_in_this_method": false}, "notes_on_the_results": {"notes": ["The plasma frequency is 1.46 eV in the ab plane and 0.10 along c, with a root mean square of 1.19.", "The resistivity times λ is 49.4 × 10⁻¹⁶ Ω m² in the ab plane and 4600 along c, with a harmonic mean of 73.7. A product of over 999 isn't given as a value, since it is only rough, and the k-mesh's noise can make it far too low.", "The mean plasma frequency is 0.53 eV for the majority spin and 1.07 eV for the minority spin, which add in squares. In these sums the two spins have 0.23 and 0.06 states per eV and atom, with root-mean-square velocities of 0.82 and 3.22 × 10⁵ m/s. With one relaxation time, the current's spin polarisation is 61%, in favour of the minority spin.", "A plasma frequency under 0.2 eV may be mostly the k-mesh's noise.", "The remaining notes are on the crystal's structure and ground state.", "The magnetic order is undecided, since the lowest states are too close to rank with confidence.", "In its magnetic order, a distortion strains the crystal by up to 1.0% and shifts atoms by up to 0.02 Å, which is averaged out in the structure that is given.", "The ground state's Fermi level lies about 0.4 eV above a gap of about 0.4 eV, with 1 electron between them for every 18 atoms."]}, "run_times": {"this_property": ["r²SCAN single point with band energies, 11 runs (18 atoms, 484 k-points, spin-polarised): from 58 s (bands at 88 k-points) to 2.1 min (bands at 320 k-points) on 16 vCPUs (Intel Xeon), summing to 18 min.", "BoltzTraP2, band interpolation and Boltzmann transport, 4 runs (18 atoms, 3 bands): from 2 s (88 irreducible k-points) to 18 s (1,630 irreducible k-points) on 4 vCPUs (AMD EPYC), summing to 25 s.", "Together these used 4.8 vCPU-hours."]}}